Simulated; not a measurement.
{"formula": "MnCoP", "space_group": "Pnma", "property": "dilute substitutional solute", "of": {"solute": "In"}, "method": {"name": "r²SCAN supercell, relaxed in a fixed cell and corrected for its strain", "program": "dft", "known_error": "In pure non-magnetic metals, plain r²SCAN missed 22 measured heats of solution by 0.13 eV on average and up to 0.5, 32 changes of volume by 0.6 Å³ and up to 3.8, with transition metals' the worst, and 18 bindings with a vacancy by 0.07 eV and up to 0.2, and all three heats at saturation were 0.3 to 0.7 eV too high; no compound was checked; no magnet was checked in this functional."}, "notes": ["One atom of In took the place of one of P or Mn or Co in a ferromagnetic supercell of 72 atoms that repeats every 9.5 Å, and the atoms were relaxed in the fixed cell. Each of three unlike sites was calculated.", "The remaining notes are on the crystal's structure and ground state.", "r²SCAN can give a metal moments that are too large, or that the real one lacks, and can choose the wrong order.", "r²SCAN's large moments on Mn made several metals' volumes over 5% too large in our tests."], "structure": {"cell": {"a": 5.926, "b": 3.45, "c": 6.631}, "sites": [["Mn", "4c", 0.0263, 0.25, 0.1683], ["Co", "4c", 0.1413, 0.25, 0.5659], ["P", "4c", 0.269, 0.25, 0.8748]], "relaxed_in": "r²SCAN", "starting_structure": "a measured one from the Crystallography Open Database"}, "values": {"replaces": "P", "heat_of_solution_from_its_element_eV": 2.19, "chemical_potential_of_the_replaced_atom_for_that_heat_from_its_element_eV": -1.55, "heat_of_solution_at_saturation_eV": 2.19, "change_of_volume_Å3_per_solute_atom": 15.2}, "ground_state": {"method": "r²SCAN", "program": "dft", "energy_above_hull_meV_per_atom": 0, "magnetic_order": "ferromagnetic"}, "notes_on_the_results": {"notes": ["Its heat of solution on P is 2.19 eV, counted from tetragonal In (space group I4/mmm). That is for the growth of the host that favours the solute most, with a chemical potential, counted from the element at 0 K, of −1.55 eV for P, in equilibrium with solid MnCo₂ from our own calculations and solid Mn₂Co from our own calculations. The heat would be 2.24 eV on Mn and 3.86 eV on Co, in the growth that favours each. So those differences needn't be site preferences. The In prefers the site of P to that of Mn by 0.67 eV where the host is grown poorest in P, the site of Mn to that of P by 0.84 eV where it is poorest in Mn, and the site of Mn to that of P by 0.55 eV where it is poorest in Co. None of the compounds of In that were calculated would form first in that growth, so the heat at saturation is the same. The higher the heat at saturation, the less dissolves.", "With the In on P, relaxing moves the nearest atoms: 4 Co by 0.20 Å outwards on average; 5 Mn by 0.14 Å outwards on average. The In ends 0.04 Å off the site, and as nearest neighbours has 4 Co at 2.40 to 2.47 Å and 5 Mn at 2.58 to 2.63 Å. By the cell's stress and the host's bulk modulus, each atom of In would swell the crystal by 15.2 Å³, or 134% of a mean atom's volume. For the fixed cell's strain, 0.10 eV has been taken off its energy there. For a large misfit, larger cells changed the heats by up to 0.2 eV in our three tests, and may change them by more. The In has next to no moment. It changes the crystal's net moment by +1.84 μB.", "On Mn the In would change the volume by +10.1 Å³, and has 5 P at 2.58 to 2.65 Å, 6 Co at 2.68 to 2.74 Å and 2 Mn at 2.86 Å. On Co it would change the volume by +18.4 Å³, and has 4 P at 2.42 to 2.54 Å, 2 Co at 2.57 Å and 6 Mn at 2.74 to 2.83 Å.", "No site between the atoms was calculated. Each cell was relaxed again after the In had been pushed 0.3 Å off its place, so that no symmetry could hold it. That gained no more than 0.02 eV. A lower form may still have been missed. Zero-point motion and the entropy of vibrations are left out."]}, "run_times": {"this_property": ["Choice of a supercell: 2 s on 16 vCPUs (AMD EPYC).", "r²SCAN single point, 6 runs (spin-polarised): from 78 s (12 atoms, 1,152 k-points) to 16 min (72 atoms, 192 k-points) on 16 vCPUs (AMD EPYC), summing to 47 min.", "r²SCAN relaxation in a fixed cell, 9 runs (72 atoms, 24 k-points, spin-polarised): from 3.1 min (4 steps) to 4.1 min (5 steps) on 16 vCPUs (AMD EPYC), summing to 33 min.", "Together these used 21 vCPU-hours.", "Its runs, timed or not, include those on the perfect crystal, but not any shared ones behind its elements' energies and its competing phases."]}}